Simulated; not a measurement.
{"step": "Hf(N(CH3)2)2* → Hf(N(CH3)2)* + N(CH3)2*", "face": "HfSi(210)", "about": "Part of a network of reactions for the thermal atomic layer deposition of HfSi on itself. The slab was cut from the crystal at rev-vdW-DF2's lattice (a = 6.878, b = 3.778, c = 5.234 Å), and is 6.0 Å thick, with its lowest 42% of atoms held and Si outermost. In rev-vdW-DF2 it had the lowest surface energy of 39 endings of 9 low-index faces that aren't polar, each in its smallest cell, at chemical potentials midway between those of the film's equilibria with its two neighbouring solids. In rev-vdW-DF2's tests of this slab with Cl, CO and an adatom, a finer k-mesh than the energies' moved an energy of adsorption by up to 0.004 eV (0.2%), a wider cell (where the site was the same) by 0.009 eV (0.5%), and more held layers by 0.07 eV (4.1%), where the percentages are of those energies' mean size.", "method": "Plane-wave PAW DFT in our DFT code. rev-vdW-DF2 made the structures and vibrations, from starts that learned potentials proposed, and r²SCAN+rVV10, optB88-vdW and RPBE are single points on those structures. optB88-vdW is close kin to rev-vdW-DF2, so their agreement shows little, and RPBE has no dispersion, so it binds large fragments too weakly. A star marks what is adsorbed. Each fragment is alone in its cell on a clean face, where a film that grows is crowded and rough. Energies are electronic, with no zero-point energy unless they say so. The slab is Hf24Si24, with its lowest 20 atoms held, in a cell of 1.07 nm² by 25 Å, with a dipole correction. Its k-mesh is 2×2 shifted for structures and 3×3 for energies, which are extrapolated from a Gaussian smearing of 0.2 eV. Each energy had a search for lower electronic states. rev-vdW-DF2's also tested for a magnet, and the other methods have spin only where it found one. Wavenumbers are with the slab held still, so by the reduced mass the stretch of a bond to one of its atoms is too low, by up to about half where that atom is much the lighter. Reactants and products are each at their lowest found, and apart, from runs that aren't among those timed here. Atoms count as bonded within 1.22 times the sum of their covalent radii plus 0.1 Å, and hollows of different stacking aren't told apart.", "search": "The learned potential PET-MAD began 18 scans and 40 guesses with the bonds half made, and refined the lowest, which it also tried at 24 other places. Another learned potential climbed from 32 copies of the lowest tops. DFT tried 2 of the lowest paths, and a lower one may exist. Moves between sites and conformers are taken to be faster than the step. One calculator jumped between all these structures, which is the likely cause of any warning on its trajectory's energy.", "known_errors": ["Against 15 barriers of small molecules on Ru, Rh, Ir and NiAl, derived from measurements (three are those of functionals that match molecular beams, one of them RPBE), the mean absolute error was 0.41 eV (46% of the mean size) in rev-vdW-DF2, 0.50 (55%) in r²SCAN+rVV10, 0.35 (39%) in optB88-vdW and 0.16 (18%) in RPBE. On average rev-vdW-DF2 put the 7 from the gas 0.56 eV (77%) too low, the 5 splittings on the surface 0.29 eV (31%) too low and the 3 recombinations 0.28 eV (22%) too high. In rev-vdW-DF2, 29 differences between them of over 0.2 eV (0.87 on average) were 58% off, and 86% had the right sign. So rev-vdW-DF2 missed our pass mark (0.2 eV and 25%, with differences under 50% off and 85% right in sign). RPBE met it. Trends between faces are barely tested. No measured case had a halogen, a precursor or a large ligand, or was on Mo or a silicide.", "In all 26 whole reactions that were checked against tabulated enthalpies (of metal halides, carbonyls and RuO₄), all four methods put the way from the gaseous precursor to the film too far uphill, by a mean 1.6 to 1.9 eV a molecule (47% to 57% of the mean size). Their spread doesn't show this error, and how it's shared among the steps is unknown.", "A random 162 steps were searched again on PET-MAD alone, about three times as hard and from another seed. In rev-vdW-DF2 its top was over 0.1 eV lower (about 14% of a typical barrier) in 24, and that much higher in 11. Only 10 of the lower ones were converged saddles that lead to the products, and those were at most 0.5 eV lower.", "As a test of the program alone, VASP made r²SCAN+rVV10 single points on the same structures for 1099 steps of smaller fragments without spin. Its barriers differed from our DFT code's by a mean 0.004 eV (0.6% of their mean size), and by at most 0.03."], "outcome": "The top is a saddle that was converged on DFT's forces, with a negative curvature along its mode. DFT relaxations from its two sides gave the structures before and after it. Those could stop at 0.05 eV/Å, so either may be a shelf and no true minimum.", "top_above_the_reactants_eV": {"rev-vdW-DF2": 1.49, "r²SCAN+rVV10": 1.72, "optB88-vdW": 1.43, "RPBE": 1.42, "range": "0.30 eV, 20% of their mean size (0.29 eV without RPBE)"}, "reaction_energy_eV": {"rev-vdW-DF2": 1.06, "r²SCAN+rVV10": 1.24, "optB88-vdW": 1.05, "RPBE": 0.94, "range": "0.30 eV, 28% of their mean size (0.19 eV without RPBE)", "signs": "agree"}, "rates": {"about": "By transition-state theory, at kT/h over the highest in free energy of the top and the two sides, with no tunnelling, diffusion or count of equivalent paths. Where two fragments meet, a constant is per site, and is to be multiplied by both coverages. The adsorbate's atoms vibrate harmonically on a rigid slab, with imaginary modes and those under 50 cm⁻¹ raised to that, which understates the entropy of what is loosely bound.", "°C": [200, 300, 400], "forward": {"rev-vdW-DF2_zero_point_change_to_the_top_eV": -0.02, "rev-vdW-DF2_prefactor_over_the_top_at_300_°C_per_s": "1.8e+13", "log10_rate_constant_per_s": {"rev-vdW-DF2": [-2.5, 0.3, 2.3], "r²SCAN+rVV10": [-4.9, -1.7, 0.5], "optB88-vdW": [-1.9, 0.8, 2.7], "RPBE": [-1.7, 0.9, 2.8], "range": [3.2, 2.6, 2.3], "range_without_RPBE": [3.0, 2.5, 2.2]}}, "backward": {"rev-vdW-DF2_zero_point_change_to_the_top_eV": -0.01, "rev-vdW-DF2_prefactor_over_the_top_at_300_°C_per_s": "5.2e+12", "log10_rate_constant_per_s": {"rev-vdW-DF2": [8.2, 9.0, 9.6], "r²SCAN+rVV10": [7.6, 8.5, 9.2], "optB88-vdW": [8.8, 9.5, 10.0], "RPBE": [7.6, 8.6, 9.2], "range": [1.2, 1.0, 0.8], "range_without_RPBE": [1.2, 1.0, 0.8]}}}, "in_rev-vdW-DF2": {"apart": {"Hf(N(CH3)2)2*": "Hf to 4 Hf and 2 Si; N to 1 Hf (×2)", "Hf(N(CH3)2)*": "Hf to 3 Hf and 2 Si; N to 1 Hf", "N(CH3)2*": "N to 1 Hf"}, "along_the_path": {"before": {"eV_against_the_top_on_the_structures_mesh": -0.7, "parting_Hf1–N6_Å": 2.28, "bonded": "Hf to 3 Hf and 2 Si; N to 1 Hf (×2)"}, "top": {"eV_against_the_top_on_the_structures_mesh": 0.0, "parting_Hf1–N6_Å": 4.04, "bonded": "Hf to 2 Hf and 2 Si; N to 1 Hf (×2)"}, "after": {"eV_against_the_top_on_the_structures_mesh": -0.48, "parting_Hf1–N6_Å": 4.97, "bonded": "Hf to 3 Hf and 2 Si; N to 1 Hf (×2)"}}, "at_the_top": {"bonds_to_the_slab_Å": {"Hf1–Si(s)": [2.65, 2.66], "Hf1–Hf(s)": [2.94, 3.14], "N6–Hf(s)": [2.07], "N15–Hf(s)": [2.31]}, "own_bonds_Å": {"C2–N6": 1.45, "N6–C7": 1.45, "Hf1–N15": 2.17, "C11–N15": 1.48, "Hf1–C16": 2.64, "N15–C16": 1.47, "Hf1–H19": 2.27}, "bader_charge_e": -0.23, "bader_charges_e": {"Hf1": 1.0, "C2": 0.34, "N6": -1.15, "C7": 0.34, "C11": 0.3, "N15": -1.2, "C16": 0.25}, "work_function_eV": {"clean": 4.4, "with_it": 3.34}, "d_band_centre_of_the_bonded_atoms_when_clean_eV": 1.4, "largest_move_of_a_slab_atom_Å": 0.36, "wavenumbers_cm-1": "26 49 57 66 66 85 111 129 151 159 165 197 209 216 227 255 256 313 395 494 495 864 936 1015 1038 1052 1064 1097 1102 1108 1134 1174 1218 1353 1379 1388 1400 1405 1412 1419 1419 1424 1437 1442 1496 2560 2817 2822 2851 2860 2867 2915 2927 2972 2975 2995 3018", "structure_Å": "Hf1 0.00 0.00 1.52; C2 -1.54 -3.99 2.80; H3 -2.09 -4.78 3.36; H4 -0.78 -4.49 2.18; H5 -1.00 -3.37 3.55; N6 -2.43 -3.19 1.99; C7 -3.43 -2.53 2.81; H8 -4.11 -1.92 2.20; H9 -4.05 -3.27 3.37; H10 -2.95 -1.87 3.57; C11 1.62 2.36 2.81; H12 1.66 3.43 3.10; H13 1.64 1.76 3.74; H14 2.52 2.14 2.23; N15 0.41 2.07 2.01; C16 -0.78 2.13 2.86; H17 -0.54 2.02 3.93; H18 -1.39 3.04 2.71; H19 -1.52 1.31 2.59; Si(s) 0.97 0.05 -0.96; Hf(s) -1.74 0.09 -0.85; Hf(s) 0.37 2.57 -0.25; Si(s) 0.08 -2.12 -0.07; Hf(s) -2.42 -3.18 -0.07"}}, "doubts": ["Some of these results are doubtful; see the notes after them."], "notes_on_the_results": {"doubts": ["On a rigid slab the saddle has no imaginary mode, so its lowest one is left out of the rates."]}, "run_times": ["a search for a fragment's poses with the learned potential PET-MAD (67 atoms): 796 s on 16 vCPUs (Intel Xeon).", "a search for a step's saddles with the learned potential PET-MAD (67 atoms): 875 s on 16 vCPUs (AMD EPYC).", "rev-vdW-DF2 search for a saddle and its ends in our DFT code, with the learned potential PET-MAD choosing the steps (67 atoms): 757 s on 16 vCPUs (AMD EPYC).", "rev-vdW-DF2 relaxation of a slab in our DFT code (48 atoms): 69 s on 16 vCPUs (Intel Xeon).", "rev-vdW-DF2 single point on a slab in our DFT code, with a search for lower electronic states, 3 runs (48 to 67 atoms): 46 to 510 s each on 16 vCPUs (AMD EPYC, Intel Xeon).", "r²SCAN+rVV10 single point on a slab in our DFT code, with a search for lower electronic states, 2 runs (48 to 67 atoms): 94 to 457 s each on 16 vCPUs (AMD EPYC, Intel Xeon).", "optB88-vdW single point on a slab in our DFT code, with a search for lower electronic states, 2 runs (48 to 67 atoms): 48 to 55 s each on 16 vCPUs (AMD EPYC, Intel Xeon).", "RPBE single point on a slab in our DFT code, with a search for lower electronic states, 2 runs (48 to 67 atoms): 33 to 78 s each on 16 vCPUs (AMD EPYC, Intel Xeon).", "searches for saddles and their ends with a learned potential, and not DFT (67 atoms): 30 s on one shared H100.", "rev-vdW-DF2 force constants of an adsorbate by finite differences in our DFT code, 4 runs (67 atoms): 398 to 1,106 s each on 16 vCPUs (AMD EPYC, Intel Xeon)."]}